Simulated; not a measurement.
{"series": "recombinative desorption, as the cover of the other sites changes (reaction: H* + H* → H₂(g); crystal: Si; face: (001)-2×1; a guest atom: with one Ge atom just under the site; at neighbouring atoms of two dimers in one row (Si–H and Si–H))", "what_changes": "the cover of the other sites", "about": "These values are gathered from the members' own records, and the series may have further members that aren't given here. A pair of members is compared in the methods that have both. The methods disagree on it if two put it in opposite orders, each by more than any stated margin, and it's otherwise too close to tell if one is within that margin. Signs are counted likewise. A percentage is null where the mean size is within the margin. Agreement between methods doesn't show that they're right.", "quantities": [{"quantity": "the barrier from the lowest earlier minimum on the surface to the saddle, in eV", "methods_and_checks": ["Plane-wave PAW DFT on slabs in the DFT code, with no zero-point terms. A learned potential proposed the structures, r²SCAN+rVV10 converged them, and any other method is a single point on those. This sort of step missed our check against measurements. Against 6 measured barriers to the desorption of H₂ from Si, Ge and diamond, and of HCl and HBr from Ge, with zero-point terms added and the lowest of our mechanisms for each, r²SCAN+rVV10 was off by 0.33 eV on average (15% of their mean size), and too high in 4. On the same structures the error was 0.34 eV (15%) in HSE06-D3(BJ), 0.43 eV (19%) in rev-vdW-DF2, 0.49 eV (21%) in RPBE. Of 8 differences over 0.3 eV between those cases, r²SCAN+rVV10 had the right sign in 8, and was off by 0.63 eV (39%) on average. Most of the references rest on desorption peaks with an assumed prefactor, and are uncertain by about 15%. The largest misses, on diamond, are each for one mechanism. RPBE has no dispersion term, so can put a state that dispersion binds, as it does a large adsorbed molecule, far too high. The methods' agreement is therefore also counted without it."], "members": [{"member": "H", "r²SCAN+rVV10": 2.33, "HSE06-D3(BJ)": 2.3, "rev-vdW-DF2": 2.08, "RPBE": 2.12, "ωB97M-V": 2.82}, {"member": "none", "note": "Its own record lists a doubt. In one of its states a bare dimer is flat, and the methods disagree on what that costs.", "r²SCAN+rVV10": 2.25, "HSE06-D3(BJ)": 2.21, "rev-vdW-DF2": 1.99, "RPBE": 2.04}], "agreement": {"margin": 0.03, "all methods but RPBE": {"on_each_member's_sign": {"agree": 2, "disagree": 0}, "on_each_pair's_order": {"agree": 1, "disagree": 0}}, "all methods": {"on_each_member's_sign": {"agree": 2, "disagree": 0}, "on_each_pair's_order": {"agree": 1, "disagree": 0}}, "HSE06-D3(BJ) against r²SCAN+rVV10": {"on_each_member's_sign": {"agree": 2, "disagree": 0}, "on_each_pair's_order": {"agree": 1, "disagree": 0}, "mean_difference": -0.035, "mean_absolute_difference_as_percent_of_the_mean_size": 1.5, "mean_absolute_difference_in_changes_between_members_as_percent_of_their_mean_size": 12.5}, "rev-vdW-DF2 against r²SCAN+rVV10": {"on_each_member's_sign": {"agree": 2, "disagree": 0}, "on_each_pair's_order": {"agree": 1, "disagree": 0}, "mean_difference": -0.255, "mean_absolute_difference_as_percent_of_the_mean_size": 11.1, "mean_absolute_difference_in_changes_between_members_as_percent_of_their_mean_size": 12.5}, "RPBE against r²SCAN+rVV10": {"on_each_member's_sign": {"agree": 2, "disagree": 0}, "on_each_pair's_order": {"agree": 1, "disagree": 0}, "mean_difference": -0.21, "mean_absolute_difference_as_percent_of_the_mean_size": 9.2, "mean_absolute_difference_in_changes_between_members_as_percent_of_their_mean_size": 0.0}}}, {"quantity": "the largest rise on the whole way from the reactants to the products, any desorption included, in eV", "methods_and_checks": ["Plane-wave PAW DFT on slabs in the DFT code, with no zero-point terms. A learned potential proposed the structures, r²SCAN+rVV10 converged them, and any other method is a single point on those. This sort of step missed our check against measurements. Against 6 measured barriers to the desorption of H₂ from Si, Ge and diamond, and of HCl and HBr from Ge, with zero-point terms added and the lowest of our mechanisms for each, r²SCAN+rVV10 was off by 0.33 eV on average (15% of their mean size), and too high in 4. On the same structures the error was 0.34 eV (15%) in HSE06-D3(BJ), 0.43 eV (19%) in rev-vdW-DF2, 0.49 eV (21%) in RPBE. Of 8 differences over 0.3 eV between those cases, r²SCAN+rVV10 had the right sign in 8, and was off by 0.63 eV (39%) on average. Most of the references rest on desorption peaks with an assumed prefactor, and are uncertain by about 15%. The largest misses, on diamond, are each for one mechanism. RPBE has no dispersion term, so can put a state that dispersion binds, as it does a large adsorbed molecule, far too high. The methods' agreement is therefore also counted without it."], "members": [{"member": "H", "r²SCAN+rVV10": 2.33, "HSE06-D3(BJ)": 2.34, "rev-vdW-DF2": 2.25, "RPBE": 2.12, "ωB97M-V": 2.82}, {"member": "none", "note": "Its own record lists a doubt. In one of its states a bare dimer is flat, and the methods disagree on what that costs.", "r²SCAN+rVV10": 2.25, "HSE06-D3(BJ)": 2.21, "rev-vdW-DF2": 1.99, "RPBE": 2.04}], "agreement": {"margin": 0.03, "all methods but RPBE": {"on_each_member's_sign": {"agree": 2, "disagree": 0}, "on_each_pair's_order": {"agree": 1, "disagree": 0}}, "all methods": {"on_each_member's_sign": {"agree": 2, "disagree": 0}, "on_each_pair's_order": {"agree": 1, "disagree": 0}}, "HSE06-D3(BJ) against r²SCAN+rVV10": {"on_each_member's_sign": {"agree": 2, "disagree": 0}, "on_each_pair's_order": {"agree": 1, "disagree": 0}, "mean_difference": -0.015, "mean_absolute_difference_as_percent_of_the_mean_size": 1.1, "mean_absolute_difference_in_changes_between_members_as_percent_of_their_mean_size": 62.5}, "rev-vdW-DF2 against r²SCAN+rVV10": {"on_each_member's_sign": {"agree": 2, "disagree": 0}, "on_each_pair's_order": {"agree": 1, "disagree": 0}, "mean_difference": -0.17, "mean_absolute_difference_as_percent_of_the_mean_size": 7.4, "mean_absolute_difference_in_changes_between_members_as_percent_of_their_mean_size": 225.0}, "RPBE against r²SCAN+rVV10": {"on_each_member's_sign": {"agree": 2, "disagree": 0}, "on_each_pair's_order": {"agree": 1, "disagree": 0}, "mean_difference": -0.21, "mean_absolute_difference_as_percent_of_the_mean_size": 9.2, "mean_absolute_difference_in_changes_between_members_as_percent_of_their_mean_size": 0.0}}}, {"quantity": "the reaction energy, in eV", "methods_and_checks": ["Plane-wave PAW DFT on slabs in the DFT code, with no zero-point terms. A learned potential proposed the structures, r²SCAN+rVV10 converged them, and any other method is a single point on those. This sort of step missed our check against measurements. Against 6 measured barriers to the desorption of H₂ from Si, Ge and diamond, and of HCl and HBr from Ge, with zero-point terms added and the lowest of our mechanisms for each, r²SCAN+rVV10 was off by 0.33 eV on average (15% of their mean size), and too high in 4. On the same structures the error was 0.34 eV (15%) in HSE06-D3(BJ), 0.43 eV (19%) in rev-vdW-DF2, 0.49 eV (21%) in RPBE. Of 8 differences over 0.3 eV between those cases, r²SCAN+rVV10 had the right sign in 8, and was off by 0.63 eV (39%) on average. Most of the references rest on desorption peaks with an assumed prefactor, and are uncertain by about 15%. The largest misses, on diamond, are each for one mechanism. RPBE has no dispersion term, so can put a state that dispersion binds, as it does a large adsorbed molecule, far too high. The methods' agreement is therefore also counted without it."], "members": [{"member": "H", "r²SCAN+rVV10": 2.32, "HSE06-D3(BJ)": 2.34, "rev-vdW-DF2": 2.25, "RPBE": 2.1, "ωB97M-V": 2.73}, {"member": "none", "note": "Its own record lists a doubt. In one of its states a bare dimer is flat, and the methods disagree on what that costs.", "r²SCAN+rVV10": 1.98, "HSE06-D3(BJ)": 1.87, "rev-vdW-DF2": 1.51, "RPBE": 1.37}], "agreement": {"margin": 0.03, "all methods but RPBE": {"on_each_member's_sign": {"agree": 2, "disagree": 0}, "on_each_pair's_order": {"agree": 1, "disagree": 0}}, "all methods": {"on_each_member's_sign": {"agree": 2, "disagree": 0}, "on_each_pair's_order": {"agree": 1, "disagree": 0}}, "HSE06-D3(BJ) against r²SCAN+rVV10": {"on_each_member's_sign": {"agree": 2, "disagree": 0}, "on_each_pair's_order": {"agree": 1, "disagree": 0}, "mean_difference": -0.045, "mean_absolute_difference_as_percent_of_the_mean_size": 3.0, "mean_absolute_difference_in_changes_between_members_as_percent_of_their_mean_size": 38.2}, "rev-vdW-DF2 against r²SCAN+rVV10": {"on_each_member's_sign": {"agree": 2, "disagree": 0}, "on_each_pair's_order": {"agree": 1, "disagree": 0}, "mean_difference": -0.27, "mean_absolute_difference_as_percent_of_the_mean_size": 12.6, "mean_absolute_difference_in_changes_between_members_as_percent_of_their_mean_size": 117.6}, "RPBE against r²SCAN+rVV10": {"on_each_member's_sign": {"agree": 2, "disagree": 0}, "on_each_pair's_order": {"agree": 1, "disagree": 0}, "mean_difference": -0.415, "mean_absolute_difference_as_percent_of_the_mean_size": 19.3, "mean_absolute_difference_in_changes_between_members_as_percent_of_their_mean_size": 114.7}}}]}